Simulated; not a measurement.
{"formula": "NiIrGa2", "space_group": "P4/mmm", "property": "Bader charges", "method": {"name": "r²SCAN, with Bader's analysis of the density", "program": "our DFT code", "known_error": "In our tests on over 100 crystals, our DFT code's and VASP's mean charges of an element differed by 0.01 e in the median, and by about 0.3 e at most, in perchlorates, where our DFT code's match a calculation with all the electrons."}, "notes": ["A Bader charge is not an oxidation state: in a salt it's usually smaller, and in an alloy it also counts how the atoms share the space.", "Our own script averages the atoms' charges, and gives any maximum of the density on a bond between two like atoms of a non-metal or metalloid to those atoms.", "Electrons between the atoms, as in an electride, count as an atom's unless the density has a maximum there.", "The values leave out spin–orbit coupling."], "values": {"mean_charges_e": {"Ni": -0.31, "Ir": -0.93, "Ga": 0.62}, "mean_basin_volumes_Å3": {"Ni": 12.1, "Ir": 18.0, "Ga": 10.8}}, "structure": {"cell": {"a": 2.932, "c": 6.013}, "sites": [["Ni", "1a", 0, 0, 0], ["Ir", "1b", 0, 0, 0.5], ["Ga", "2h", 0.5, 0.5, 0.2338]], "relaxed_in": "r²SCAN", "starting_structure": "a calculated one from the Alexandria database"}, "ground_state": {"method": "r²SCAN", "program": "our DFT code", "energy_above_hull_meV_per_atom": 55, "magnetic_order": "none"}, "run_times": {"this_property": ["Our DFT code, r²SCAN single point with Bader charges (4 atoms, 4,046 k-points): 31 s on 4 vCPUs (Intel Xeon)."]}}